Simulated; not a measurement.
{"formula": "K2B4O7", "space_group": "P-1", "property": "relaxed structure and ground state", "method": {"name": "r²SCAN", "program": "VASP 6.6.1", "in_general": "The crystal is relaxed with density functional theory in VASP, a plane-wave PAW code, using r²SCAN, a meta-GGA functional, with spin. DFT starts from a learned potential's guess (PET-MAD or PET-OMat) where that lies near the starting structure, and from the starting structure too where the guess goes far. A few collinear magnetic orders are tried wherever a moment survives, and the relaxation keeps the starting symmetry unless such an order lowers it. All this is at 0 K, for perfectly ordered crystals, without zero-point energy, spin–orbit coupling, a Hubbard U or long-range dispersion forces. VASP gives the energies, forces and stresses, and our own optimiser moves the atoms and the cell, with the stress corrected for the finite cutoff."}, "values": {"volume_Å3_per_atom": 11.91, "density_g_per_cm3": 2.5, "formation_energy_eV_per_atom": -2.562, "cohesive_energy_eV_per_atom": 6.1, "band_gap_eV": 5.52, "least_direct_gap_eV": 5.57, "magnetic_order": "none"}, "structure": {"cell": {"a": 6.495, "b": 9.594, "c": 10.392, "alpha": 89.38, "beta": 77.34, "gamma": 78.8}, "sites": [["K", "2i", 0.1282, 0.1258, 0.0415], ["K", "2i", 0.1633, 0.5222, 0.1269], ["K", "2i", 0.2466, 1.0039, 0.405], ["K", "2i", 0.2902, 0.627, 0.5027], ["B", "2i", 0.0489, 0.1538, 0.7315], ["B", "2i", 0.168, 0.3007, 0.5463], ["B", "2i", 0.3096, 0.9108, 0.7293], ["B", "2i", 0.3138, 0.3128, 0.7486], ["B", "2i", 0.3674, 0.8087, 0.1575], ["B", "2i", 0.3756, 0.5558, 0.8125], ["B", "2i", 0.3837, 0.2985, 0.3149], ["B", "2i", 0.444, 0.778, 0.9058], ["O", "2i", 0.0115, 0.2297, 0.6096], ["O", "2i", 0.1525, 0.8698, 0.1819], ["O", "2i", 0.1548, 0.2314, 0.8048], ["O", "2i", 0.176, 0.0115, 0.6766], ["O", "2i", 0.1803, 0.3207, 0.4137], ["O", "2i", 0.2688, 0.4457, 0.8313], ["O", "2i", 0.3012, 0.9029, 0.8617], ["O", "2i", 0.3004, 0.3516, 0.6104], ["O", "2i", 0.3282, 0.6558, 0.9136], ["O", "2i", 0.351, 0.2552, 0.1901], ["O", "2i", 0.4555, 0.8148, 0.6394], ["O", "2i", 0.4601, 0.7632, 0.261], ["O", "2i", 0.4724, 0.4328, 0.3005], ["O", "2i", 0.4891, 0.8028, 0.0325]], "relaxed_in": "r²SCAN", "starting_structure": "a measured one from the Crystallography Open Database", "before_relaxation": {"space_group": "P-1", "cell": {"a": 6.484, "b": 9.604, "c": 10.413, "alpha": 89.28, "beta": 77.25, "gamma": 78.75}, "sites": [["K", "2i", 0.1306, 0.1249, 0.0414], ["K", "2i", 0.1639, 0.52, 0.1255], ["K", "2i", 0.2508, 0.9988, 0.4071], ["K", "2i", 0.2876, 0.6257, 0.5026], ["B", "2i", 0.0498, 0.1547, 0.7321], ["B", "2i", 0.1685, 0.3, 0.5461], ["B", "2i", 0.3088, 0.9112, 0.7296], ["B", "2i", 0.3134, 0.3137, 0.7492], ["B", "2i", 0.3668, 0.8075, 0.1562], ["B", "2i", 0.3747, 0.5566, 0.8119], ["B", "2i", 0.3839, 0.2978, 0.3157], ["B", "2i", 0.4431, 0.7772, 0.9055], ["O", "2i", 0.0119, 0.23, 0.6102], ["O", "2i", 0.1519, 0.8687, 0.181], ["O", "2i", 0.1553, 0.2313, 0.8057], ["O", "2i", 0.1762, 0.0121, 0.6775], ["O", "2i", 0.1803, 0.3206, 0.4147], ["O", "2i", 0.2669, 0.4467, 0.8306], ["O", "2i", 0.2982, 0.9015, 0.8621], ["O", "2i", 0.3034, 0.3501, 0.6101], ["O", "2i", 0.329, 0.6545, 0.9134], ["O", "2i", 0.351, 0.2554, 0.1907], ["O", "2i", 0.4554, 0.8167, 0.639], ["O", "2i", 0.4593, 0.7619, 0.2593], ["O", "2i", 0.4749, 0.431, 0.3019], ["O", "2i", 0.4884, 0.8023, 0.0314]]}}, "measured": ["Measured at an unlisted temperature: a = 6.484 Å, b = 9.604 Å, c = 10.413 Å, α = 89.28°, β = 77.25° and γ = 78.75° (Krogh-Moe, Acta Crystallographica B 28, 3089, 1972; COD 2107366). The relaxed volume is 0.1% smaller. In the measured cell, the relaxed fractional coordinates put every atom within 0.06 Å of its measured place."], "notes_on_the_results": {"notes": ["Relaxed K₂B₄O₇: space group P-1, 52 atoms in the primitive cell, 11.91 Å³ per atom, 2.50 g/cm³", "Neighbours: K1 has 8 O (6 at 2.63 to 2.84 and 2 at 3.22 to 3.25 Å) [2 more O at 3.49 to 3.55 Å]. K2 has 8 O at 2.67 to 3.37 Å [2 more O at 3.49 to 3.55 Å]. K3 has 10 O at 2.72 to 3.39 Å and 1 K at 3.39 Å [1 more O at 3.63 Å]. K4 has 8 O at 2.65 to 2.93 Å [1 more O at 3.34 Å]. B1, B4, B7 and B8 have 4 O at 1.43 to 1.50 Å. B2, B3, B5 and B6 have 3 O at 1.36 to 1.38 Å. O1 and O9 have 2 B at 1.37 to 1.50 Å (117 to 121° apart) and 3 K (1 at 2.65 to 2.67 and 2 at 2.99 to 3.35 Å). O2 and O11 have 2 B at 1.37 to 1.50 Å (120 to 137° apart) and 3 K (2 at 2.81 to 2.90 and 1 at 3.25 to 3.39 Å). O3, O4, O5, O7, O8 and O12 have 2 B at 1.36 to 1.50 Å (117 to 131° apart) and 2 K at 2.63 to 3.07 Å. O6 has 2 B at 1.36 and 1.49 Å (128° apart) and 2 K at 2.70 and 3.06 Å. O10 has 2 B at 1.44 and 1.46 Å (110° apart) and 3 K (1 at 2.75, 1 at 2.78 and 1 at 3.33 Å). O13 has 2 B at 1.38 and 1.50 Å (117° apart) and 3 K (1 at 2.73, 1 at 2.81 and 1 at 2.98 Å). O14 has 2 B at 1.36 and 1.44 Å (132° apart) and 1 K at 2.66 Å. The shortest K–B distance is 3.06 Å and K–K 3.27 Å.", "Formation energy: −2.562 eV per atom, from bcc K (space group Im-3m), α-rhombohedral B (space group R-3m) and O₂ molecules.", "Cohesive energy: 6.10 eV per atom, from free atoms. The elements' own are K 0.85, B 6.16, O 2.81.", "Magnetism: no moments survive from a start with parallel spins.", "Band gap (r²SCAN): 5.52 eV, indirect, from a point near k = (0.46, 0.38, 0.25) to Γ. The least direct gap is 5.57 eV, at Γ. Here k is in the reciprocal axes of the conventional cell."]}, "run_times": {"this_calculation": ["The learned potential PET-MAD, first guess at the structure, which DFT may not use (52 atoms): 28 s on 4 vCPUs (Intel Xeon).", "VASP, r²SCAN single point, 2 runs (52 atoms): 10 min (12 k-points, spin-polarised, light settings) and 13 min (40 k-points) on 16 vCPUs (AMD EPYC).", "The learned potential PET-OMat, finite-difference Hessian to precondition DFT's relaxation (52 atoms): 38 s on 4 vCPUs (AMD EPYC).", "VASP, r²SCAN relaxation (52 atoms, 12 k-points, 6 steps): 22 min on 16 vCPUs (AMD EPYC).", "VASP, r²SCAN single point with band energies (52 atoms, 18 k-points, bands at 97 k-points): 41 min on 16 vCPUs (AMD EPYC).", "Together these used 23 vCPU-hours."]}}